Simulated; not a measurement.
{"kind": "the pinning of a ferroelectric domain wall by a point defect", "material": "Hf₀.₅Zr₀.₅O₂ (ordered, in planes that alternate along c)", "phase": "the polar orthorhombic phase (Pca2₁), with its long axis a, its polar and spacer layers of oxygen stacked along b, and its polar axis c. Its non-polar parent is taken as the cubic fluorite", "condition": "on its own relaxed lattice", "wall": "180° wall on (010), with the tetragonal pattern kept and the polar layers in register", "domains": "B is A under the operation (−a,b,−c) about a cation's site of the cubic fluorite. The tetragonal pattern is the oxygen columns' alternating shift along a.", "route": "As the wall moves, each oxygen stays within its own tetrahedron of cations.", "defect": "a proton bound to O, with a charge of +1", "site": "at (0.25, 0.25, 0.25) of the non-polar parent's cell. The oxygen's site has 4 cation neighbours in A and 4 in B", "method": "Plane-wave PAW DFT at 0 K, with no applied field and no zero-point energy, in our DFT code, whose builds are named with the runs below. The main method is r²SCAN+rVV10, on whose forces the structures were relaxed. The periodic cell has 216 sites and two walls, and is 45 Å long. Its vectors are held at the clean cell's, midway through a step. The defect repeats every 7.3 Å along the wall, one to 53 Å², and every energy is for that area. A uniform background balances its charge, with no correction. Its images make a charged sheet, whose field can attract a wall that is more polarisable than a domain. One wall was put at 4 places, 5.0 Å apart. At each, the defect began on its own site, wherever the switching had carried that, and its diffusion wasn't searched. Deep in a domain the defect lies 15.1 Å or more from either wall. Each time DFT relaxed it, the learned potential PET-MAD then relaxed 11 shaken copies, and DFT tried the lowest other forms that it found, and those from the wall's other places, if any. PET-MAD also relaxed up to 14 starts each time with one nearby oxygen moved by about 1 Å. DFT tried up to three low forms from those, and any like forms from the other places, short of a hop, which lowered none of the structures. A wall's stated distance leaves out any slide or lean of under a fifth of a step. At its lowest place, the host's moves and any empty site count from a clean cell whose wall lies only about there, which can shift them by 0.1 Å or more. A climbing elastic band joins each place to the next. It began on the clean wall's path, and on another too where PET-MAD found a lower one from other orders of the moving rows. The values in r²SCAN, PBEsol, LDA and HSE06 are single points on the main method's structures, stretched to each one's own lattice, which tend to agree better than separate relaxations would. At this wall the LDA can favour the form halfway through a step, where it usually has no point. So its barriers, which count from a band's ends, can lie far under its highest climbs, as they did by 21 to 69% in three alloys that are rich in Zr. Our DFT code's energies are on a shifted 2×2×1 k-mesh, at a cutoff of 540 eV (510 in HSE06). Its search for lower electronic states was on for each of those points, which were closed shells, without spin.", "numerical_checks": "For 55 cases in AlN, GaN and ZnO, a cell of 1.5 or 2 times the area, with longer columns, changed 54 bindings by 0.012 eV on average (7% of their mean size, and 0.15 eV at most, though some under 0.04 eV rose by half or more), and one by 0.22 eV, or 46% (GaN's N vacancy with a charge of +3, which took another form in the wider cell). But the barrier through the defect, less the clean wall's, fell in 46 of the 47 that have one, on average by about 100% of its mean size, and in nine enough to change its sign. For three defects in PbTiO₃, at 2.25 times the area, those two changes were 27% and 87%. For six at HfO₂'s Pbca wall, at twice the area, they were 7% and 104%, and for a charged vacancy the second changed sign. At another of HfO₂'s (010) walls three bindings fell by 8 to 38%, most for a charged vacancy that had held the wall partway through a step. So barriers, and such bindings, hold only for the cell that is named. Other walls of fluorites, and the niobates, hadn't been compared so. In 16 cases VASP's bindings on the same structures differed by 4% on average. Three times as many shaken copies changed none of 15 defects in AlN, HfO₂ and PbTiO₃ by over 1 meV, but shakes can miss a lower form altogether. Only fluorites can have had such starts, and the method says if they did. ", "lab_check": "No measured wall energy, barrier or binding energy was found for HfO₂ or ZrO₂, so these values are unchecked. Of the first twelve 180° walls calculated in Hf₀.₅Zr₀.₅O₂, the main method's lowest is the one that is locally Pbca, which is the one that has been imaged (PMC8814215). That is a weak test, since earlier calculations agree. A preprint's line scans find more La at two of HfO₂'s walls than in the domains (arXiv:2603.15041), and our mark, set beforehand, was that La paired with a vacancy binds by over 0.05 eV at more than half of the walls. It does so at four of the six that were calculated, one of them by only 0.07 eV, and the other two give no binding, since the vacancy hops. That too is weak, as it tests only a sign, and our rule for telling a hop was settled after those runs.", "doubts": ["Some of these results are doubtful; see the notes after them."], "frame": "The wall lies in the xy plane, with the domain A above it and B below, and a step moves it upwards, so that B grows. From the non-polar parent, A's cations are shifted against its anions towards +x, and B's towards −x, and at a 90° wall both towards +z as well. A row is a line of atoms along x.", "clean_wall's_barrier_eV": {"r²SCAN+rVV10": 0.141, "r²SCAN": 0.158, "PBEsol": 0.127, "LDA": 0.08, "HSE06": 0.145}, "as_the_wall_passes": {"states": ["defect deep in A, after a hop", "wall 5.1 Å below the proton's anion, after a hop", "top of band 1", "wall 2.5 Å above the proton's anion", "top of band 2, after a hop", "wall 10.0 Å above the proton's anion, after a hop", "defect deep in B, after a hop"], "energies_eV": {"r²SCAN+rVV10": [0.0, -0.048, 0.934, 0.114, 0.161, 0.024, 0.032], "r²SCAN": [0.0, -0.048, 0.859, 0.135, 0.165, 0.022, 0.03], "PBEsol": [0.0, -0.047, 0.764, 0.033, 0.146, 0.018, 0.025], "LDA": [0.0, -0.049, 0.751, -0.063, 0.118, 0.021, 0.029], "HSE06": [0.0, -0.049, 0.78, 0.126, 0.147, 0.013, 0.02]}}, "in_r²SCAN+rVV10": {"clean_wall_energy_mJ_per_m2": 368, "single_domain": {"lattice_Å": {"a": 5.251, "b": 5.039, "c": 5.063}, "change_of_polarisation_as_the_wall_passes_by_Berry_phases_µC_per_cm2": 107.8}, "deep_in_A": {"note": "The defect has left its named site here."}, "deep_in_B": {"note": "The defect has left its named site here."}, "at_the_lowest_of_the_wall's_places": {"note": "The defect has left its named site here."}}, "from_the_last_filled_level_to_the_first_empty_one_on_the_k-mesh_deep_in_A_deep_in_B_and_at_the_lowest_place_eV": {"about": "The charged sheet bends the bands across this cell, which can narrow these by 1 eV or more, and in a squat cell its images can widen them. So they're neither the crystal's gap nor a lone defect's level.", "r²SCAN+rVV10": [4.08, 4.08, 4.11], "HSE06": [5.13, 5.13, 5.16], "with_the_walls_and_no_defect": {"r²SCAN+rVV10": 4.5, "HSE06": 5.62}}, "structure_in_r²SCAN+rVV10": {"about": "The atoms within 3.9 Å of the defect at the lowest of the wall's places, in Å from it. It has hopped there, and a vacancy's centre is still its old site.", "atoms": ["H 0.000 0.000 0.000", "O 0.305 -0.724 0.576", "O 0.941 1.056 -1.350", "O 0.369 1.803 1.300", "Zr 2.354 -0.247 -0.456", "O -1.558 1.322 -1.380", "Hf -0.339 0.137 2.448", "O 0.996 -1.550 -1.706", "O -2.118 0.601 1.316", "O -1.526 -1.293 -1.743", "Hf -0.319 -2.631 -0.458", "Hf -0.292 2.703 -0.404", "Hf -0.263 0.023 -2.798", "Zr -2.842 -0.254 -0.394", "O -2.131 -2.048 0.573", "O 2.947 0.608 1.280", "O 2.917 -2.014 0.571", "O 0.409 -3.381 1.262", "O 0.929 -1.445 3.224", "O -1.595 -1.285 3.289"]}, "notes_on_the_results": {"doubts": ["In 5 of the 7 states, which are marked below, the proton has left the named anion. Their energies include that hop, so no binding, barrier or difference between the domains is given that would rest on them.", "From 2 of its places all or part of the flat wall leant or moved, as it relaxed or in the search for lower forms.", "Band 1 passes a form that lies at least 121 meV below both its ends (11% of its height), which the values leave out.", "Band 2 passes a form that lies at least 184 meV below both its ends (57% of its height), which the values leave out.", "Band 1 has a well on its way. Between its images the highest climbs, upwards and downwards, are 1.11 and 0.82 eV in r²SCAN+rVV10, while the other values count only its top and its ends.", "Band 2 has a well on its way. Between its images the highest climbs, upwards and downwards, are 0.32 and 0.28 eV in r²SCAN+rVV10, while the other values count only its top and its ends."]}, "run_times": ["r²SCAN+rVV10 relaxation of the unit cell in our DFT code, with starts or steps proposed by the learned potential PET-MAD, and its Berry phases (12 atoms): 55 s on 8 vCPUs (AMD EPYC).", "r²SCAN+rVV10 relaxations and elastic bands of a clean wall in our DFT code, with starts or steps proposed by the learned potential PET-MAD (108 atoms): 3,581 s on 8 vCPUs (AMD EPYC).", "r²SCAN+rVV10 single points in our DFT code, with a search for lower electronic states (108 atoms): 784 s on 8 vCPUs (AMD EPYC).", "r²SCAN+rVV10 relaxations and elastic bands of the clean wall in the defect's cell, in our DFT code, with starts or steps proposed by the learned potential PET-MAD (216 atoms): 1,965 s on 32 vCPUs (AMD EPYC).", "r²SCAN+rVV10 relaxations of the defect with the wall at one place, in our DFT code, with starts or steps proposed by the learned potential PET-MAD, 6 runs (217 atoms): 550 to 1,611 s each on 16 vCPUs (AMD EPYC).", "r²SCAN+rVV10 relaxations in our DFT code, where the defect's forms at the wall's places differed, from each other's (217 atoms): 2,302 s on 16 vCPUs (AMD EPYC).", "a search by the learned potential PET-MAD for forms of the defect with one anion moved far, and r²SCAN+rVV10 relaxations in our DFT code of any low ones, 6 runs: 173 to 294 s each on 16 vCPUs (AMD EPYC).", "r²SCAN+rVV10 elastic bands of one step of the wall, in our DFT code, with starts or steps proposed by the learned potential PET-MAD, 2 runs (217 atoms): 5,814 to 7,254 s each on 16 vCPUs (AMD EPYC, Intel Xeon).", "r²SCAN+rVV10 single points in our DFT code, with a search for lower electronic states, 2 runs (216 to 217 atoms): 1,004 to 2,416 s each on 16 vCPUs (AMD EPYC, Intel Xeon 6975P-C).", "r²SCAN relaxation of the unit cell in our DFT code, with starts or steps proposed by the learned potential PET-MAD, and its Berry phases (12 atoms): 61 s on 8 vCPUs (AMD EPYC).", "r²SCAN single points in our DFT code, with a search for lower electronic states, 2 runs (216 to 217 atoms): 987 to 2,805 s each on 16 vCPUs (AMD EPYC, Intel Xeon).", "PBEsol relaxation of the unit cell in our DFT code, with starts or steps proposed by the learned potential PET-MAD, and its Berry phases (12 atoms): 62 s on 8 vCPUs (AMD EPYC).", "PBEsol single points in our DFT code, with a search for lower electronic states, 2 runs (216 to 217 atoms): 329 to 908 s each on 16 vCPUs (Intel Xeon).", "LDA relaxation of the unit cell in our DFT code, with starts or steps proposed by the learned potential PET-MAD, and its Berry phases (12 atoms): 55 s on 8 vCPUs (AMD EPYC).", "LDA single points in our DFT code, with a search for lower electronic states, 2 runs (216 to 217 atoms): 239 to 427 s each on 16 vCPUs (AMD EPYC, Intel Xeon).", "HSE06 relaxation of the unit cell in our DFT code, with starts or steps proposed by the learned potential PET-MAD (12 atoms): 60 s on 8 vCPUs (AMD EPYC).", "HSE06 single points in our DFT code, with a search for lower electronic states (216 atoms): 147 s on one H200.", "HSE06 single points in our DFT code, with a search for lower electronic states (217 atoms): 15,331 s on 32 vCPUs (Intel Xeon)."]}